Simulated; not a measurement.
{"property": "core-level binding energies and their shifts (XPS)", "surface": "α-cristobalite SiO₂(101) with 4.9 single silanols per nm²", "species": "What this step leaves on the surface.", "step": "Next cycle's ligand exchange, on α-cristobalite SiO₂(101) with 4.9 single silanols per nm²: first ZrCl₄ binds at O–H and loses Cl as HCl; then H₂O replaces the grafted group's Cl with OH, releasing HCl (three times); and in this step Hf(NMe₂)₄ binds at the grafted group's O–H and loses NMe₂ as HNMe₂", "equation": "Zr–O–H* + Hf(NMe₂)₄ → Zr–O–Hf(NMe₂)₃* + HNMe₂", "notation": "A star marks what is bound to the surface. The atoms before a grafted atom count the surface's hydrogens that its ligands have taken, and it may be bonded to more. NMe₂ is dimethylamido.", "molecules": ["ZrCl₄, zirconium tetrachloride", "H₂O, water", "Hf(NMe₂)₄, tetrakis(dimethylamido)hafnium (TDMAH)", "HNMe₂, dimethylamine"], "series": ["Core levels after a step on α-cristobalite SiO₂(101) with 4.9 single silanols per nm²: first ZrCl₄ binds at O–H and loses Cl as HCl; then H₂O replaces the grafted group's Cl with OH, releasing HCl (three times); and in this step M(NMe₂)₄ binds at the grafted group's O–H and loses NMe₂ as HNMe₂, changing the central atom M", "Core levels after a step on α-cristobalite SiO₂(101) with 4.9 single silanols per nm²: first ZrCl₄ binds at O–H and loses Cl as HCl; then H₂O replaces the grafted group's Cl with OH, releasing HCl (three times); and in this step HfL₄ binds at the grafted group's O–H and loses L as HL, changing the ligand L", "Core levels after a step on α-cristobalite SiO₂(101) with 4.9 single silanols per nm², at a grafted M–OH: Hf(NMe₂)₄ binds at O–H and loses NMe₂ as HNMe₂, changing the hydroxide or amide that is grafted beneath"], "slab": "The slab was cut from the bulk crystal, with two sheets of tetrahedra. Its lowest layers are held at the bulk's places, and their cut bonds are capped with H. Its top was annealed with the learned potential PET-MAD-S 1.6, and r²SCAN+rVV10 then chose among several forms. Here its cell has 67 O, 32 Si, 35 H, Zr, Hf, 6 C and 3 N in all, on 1.63 nm², which makes 0.61 of the added species per nm².", "definition": "A binding energy is the energy that takes one electron out of that atom's core shell, with the other electrons relaxed and the nuclei held, as in the main line of an X-ray photoelectron spectrum (XPS). It counts from the clean face's vacuum level, with the substrate's own lines held where they are on the clean face, as spectra are aligned in practice. A measured spectrum counts from the sample's Fermi level, and so lies several eV lower, so it's the distances between the lines here, the substrate's included, that compare with one. A shift is this line less the other, so that a positive one is a higher binding energy. Its initial-state part is the change in the depth of the shell's Kohn–Sham level without a hole, and its final-state part is the rest, which is negative where the hole is better screened. Satellites, multiplets and vibrations are left out.", "method": "Plane-wave PAW DFT in VASP 6.6.1, in r²SCAN, HSE06 and PBEsol, all on that one structure, with a cutoff of 450 eV, real-space projectors, Gaussian smearing of 0.05 eV, the Γ point, and the Coulomb kernel cut off across the vacuum. The PAW files are O, Si_GW, H, Zr_sv, Hf_sv_GW, C and N_GW. Each energy is the difference of two self-consistent total energies, with and without the hole (ΔSCF). The hole is spherical and has no spin, and the rest of the core is frozen. The runs have no spin. The electron leaves the slab. Our own classical correction turns the thin slab, with a hole in every cell, into a thick solid with one hole. It treats the hole as a charge in a layered dielectric (after Komsa and Pasquarello, Phys. Rev. Lett. 110, 095505, 2013), whose permittivity is the slab's own answer to a field in r²SCAN. With a hole the bands' fillings are held, with few or no empty bands, so VASP's warnings of too few bands and of their order are expected. The energy is minimised until a step gains under 3 meV, or for at most 16 steps (twice, if those still gain over 30), in PBEsol from the ground state's orbitals, and then in each other functional from the last one's. That aims at the state which grows out of the ground state, though where the hole pulls an empty level down, electrons can drift into it. Charges are Bader's, from critic2, and count the hole's own. They're only a rough guide to a shift, since a hole makes its atom's basin swell, and the border between two atoms of one element moves easily. So a species' gain of Bader electrons overstates what the hole draws from the slab, most of all where its atom is bonded to the surface. A bond here is a distance within about 0.4 Å of the sum of two covalent radii.", "scale": "The calculation gives only differences, so each functional is made to match one measured line of each element, which no shift depends on: Hf 4f7/2 at 14.2 eV from the Fermi level in hafnium (as given by the X-Ray Data Booklet), with HSE06 made to match r²SCAN on HfCl4 gas instead; Zr 3d5/2 at 178.8 eV from the Fermi level in zirconium (as given by the X-Ray Data Booklet), with HSE06 made to match r²SCAN on ZrCl4 gas instead; O 1s at 539.9 eV in H2O gas (as given by Ozaki et al., 2016); N 1s at 405.52 eV in NH3 gas (as given by Jana and Herbert, 2023); C 1s at 290.84 eV in CH4 gas (as given by Wang and Chong, 2025); Si 2p3/2 at 107.1 eV in SiH4 gas (our estimate from the 107.3 eV that Ozaki et al., 2016 give for Si 2p, which we take for the doublet's centre). ", "known_errors": "Our lab check was on OH, water and small molecules on oxides, half of them on TiO₂. r²SCAN missed 14 measured shifts between two lines of one element in one sample by 0.30 eV on average, or 11% of their mean size (HSE06 by 0.31 eV and PBEsol by 0.29 eV), and by 1.1 at most, and had the right sign in 14 of the 14 of 0.2 eV or more. It missed 4 distances between lines of unlike elements by 0.34 eV on average, or 0.16% (HSE06 by 0.26 eV and PBEsol by 0.53 eV), and by 0.5 at most. That met our own marks. It had no case like this one, with such a species on this sort of substrate, so these values' errors may be larger. A transition metal's own line in a compound is less sure: r²SCAN missed 6 measured shifts of Ti, Cr, Fe and Co between gases by 0.45 eV on average, or 18% (HSE06 by 0.30 eV). The scale of Hf and Zr is set in a metallic crystal, and carries over to other materials less well. On such scales r²SCAN's binding energies of gases were off from measurements by -0.1 to +0.1 eV for Sn, -1.2 to -0.3 eV for Ti, -1.1 to -0.3 eV for Cr, +0.3 to +0.4 eV for Fe and +0.2 to +0.9 eV for Co (at most 0.3%), and no other element was tested. A distance between such a line and another element's has that error too, and shifts between like compounds should be surer. On the molecules by which we chose the PAW files, r²SCAN's shifts differed on average from those of all-electron PySCF, whose whole core relaxes, by 0.04 eV for Hf (2%; 3 molecules; 0.25 eV in the final-state part alone), 0.05 eV for Zr (2%; 4 molecules; 0.05 eV in the final-state part alone), 0.03 eV for O (2%; 8 molecules; 0.05 eV in the final-state part alone), 0.04 eV for N (1%; 8 molecules; 0.02 eV in the final-state part alone), 0.05 eV for C (1%; 10 molecules; 0.03 eV in the final-state part alone) and 0.18 eV for Si (7%; 6 molecules; 0.11 eV in the final-state part alone). In tests on a few insulators and semiconductors, a line moved by 0.03 eV on average and 0.16 at most with the holes twice as far apart, at the same coverage (21 holes, in PBEsol); by 0.03 eV on average and 0.10 at most with a thicker slab (9 holes, in PBEsol); by 0.01 eV on average and 0.08 at most with a finer k-mesh (15 holes, in PBEsol); by 0.03 eV on average and 0.13 at most with a cutoff of 600 eV and exact projectors (9 holes, in r²SCAN). Between our thin slabs of one compound, the distance of the substrate's own lines from each other varies by up to about 0.4 eV (0.7 in SrTiO₃). No shift of a surface species from a free molecule was checked against measurements, and such a one also has the error of the face's vacuum level. The lines are for this coverage, and include the field of the species in the other cells. In three PBEsol tests outside metals, a quarter of the coverage moved a line by 0.14 to 0.37 eV, or 14 to 27% of the species' change to the vacuum level. A line also depends on its structure: bonds 0.02 Å shorter moved one molecule's Hf 4f by 0.22 eV.", "substrate": {"about": "Its own lines are of a hole on one atom near the clean slab's middle, which is only 4 Å under its outermost atoms, moved by their initial-state shifts to the mean of that element's atoms there.", "binding_energy_eV": {"Si 2p3/2": {"r²SCAN": 108.64, "HSE06": 108.69, "PBEsol": 108.4}, "O 1s": {"r²SCAN": 537.97, "HSE06": 537.95, "PBEsol": 537.94}}, "electronic_permittivity_in_the_slab's_middle_in_r²SCAN": 2.2, "change_of_the_vacuum_level_from_the_clean_face's_in_r²SCAN_eV": -0.26}, "lines": [{"line": "Hf 4f7/2", "atom": "Hf1", "which_is": "Hf in C6H21HfN3O3Zr, bonded to 3 N and 2 O, and to O of the surface", "atoms_like_it_with_itself": 1, "bond_lengths_ang": {"N": [2.04, 2.05, 2.07], "O": [2.22, 2.23], "surface O": [2.51]}, "height_over_the_clean_face's_outermost_heavy_atom_ang": 2.5, "binding_energy_eV": {"r²SCAN": 20.5, "HSE06": 20.51, "PBEsol": 20.15}, "shifts": [{"from": "free Hf(NMe2)4's Hf bonded to 4 N", "eV": {"r²SCAN": 0.31, "HSE06": 0.32, "PBEsol": 0.23}, "initial-state_part_in_r²SCAN_eV": 0.83, "final-state_part_in_r²SCAN_eV": -0.52}], "in_r²SCAN": {"bader_charge_without_and_with_the_hole_e": [2.46, 2.48], "species'_gain_of_bader_electrons_with_the_hole": 0.11, "correction_for_the_hole's_images_already_included_eV": 2.35}}, {"line": "Zr 3d5/2", "atom": "Zr2", "which_is": "Zr in C6H21HfN3O3Zr, bonded to 3 O, and to 2 O of the surface", "atoms_like_it_with_itself": 1, "bond_lengths_ang": {"O": [1.95, 2.1, 2.13], "surface O": [1.98, 2.01]}, "height_over_the_clean_face's_outermost_heavy_atom_ang": 1.0, "doubt": "Its energy was slow to settle, probably as electrons drifted into a level that the hole pulls down. So every functional's value may include some or all of that transfer, and a measured line may be split, or lie higher. ", "binding_energy_eV": {"r²SCAN": 187.64, "HSE06": 187.83, "PBEsol": 187.32}, "shifts": [{"from": "free ZrCl4's Zr bonded to 4 Cl", "eV": {"r²SCAN": -1.71, "HSE06": -1.52, "PBEsol": -1.63}, "initial-state_part_in_r²SCAN_eV": -1.32, "final-state_part_in_r²SCAN_eV": -0.39}], "in_r²SCAN": {"bader_charge_without_and_with_the_hole_e": [2.7, 2.71], "species'_gain_of_bader_electrons_with_the_hole": 0.36, "correction_for_the_hole's_images_already_included_eV": 2.24}}, {"line": "O 1s", "atom": "O3", "which_is": "O in C6H21HfN3O3Zr, bonded to H, Zr and Hf", "atoms_like_it_with_itself": 2, "bond_lengths_ang": {"H": [0.96], "Zr": [2.1], "Hf": [2.22]}, "height_over_the_clean_face's_outermost_heavy_atom_ang": 1.3, "binding_energy_eV": {"r²SCAN": 537.22, "HSE06": 537.23, "PBEsol": 537.18}, "shifts": [{"from": "the substrate's own line", "eV": {"r²SCAN": -0.75, "HSE06": -0.72, "PBEsol": -0.76}, "initial-state_part_in_r²SCAN_eV": -0.42, "final-state_part_in_r²SCAN_eV": -0.33}, {"from": "free H2O's O bonded to 2 H", "eV": {"r²SCAN": -2.68, "HSE06": -2.67, "PBEsol": -2.72}, "initial-state_part_in_r²SCAN_eV": 0.16, "final-state_part_in_r²SCAN_eV": -2.84}], "in_r²SCAN": {"bader_charge_without_and_with_the_hole_e": [-1.35, -0.83], "species'_gain_of_bader_electrons_with_the_hole": 0.14, "correction_for_the_hole's_images_already_included_eV": 2.24}}, {"line": "N 1s", "atom": "N4", "which_is": "N in C6H21HfN3O3Zr, bonded to 2 C and Hf", "atoms_like_it_with_itself": 3, "bond_lengths_ang": {"C": [1.45, 1.45], "Hf": [2.04]}, "height_over_the_clean_face's_outermost_heavy_atom_ang": 4.3, "binding_energy_eV": {"r²SCAN": 402.59, "HSE06": 402.64, "PBEsol": 402.76}, "shifts": [{"from": "free Hf(NMe2)4's N bonded to 2 C and Hf", "eV": {"r²SCAN": -0.36, "HSE06": -0.36, "PBEsol": -0.37}, "initial-state_part_in_r²SCAN_eV": 0.15, "final-state_part_in_r²SCAN_eV": -0.51}], "in_r²SCAN": {"bader_charge_without_and_with_the_hole_e": [-1.29, -1.2], "species'_gain_of_bader_electrons_with_the_hole": 0.1, "range_of_the_like_atoms'_initial-state_shifts_from_this_one_eV": [-0.03, 0.04], "correction_for_the_hole's_images_already_included_eV": 2.44}}, {"line": "C 1s", "atom": "C5", "which_is": "C in C6H21HfN3O3Zr, bonded to 3 H and N", "atoms_like_it_with_itself": 6, "bond_lengths_ang": {"H": [1.09, 1.1, 1.1], "N": [1.45]}, "height_over_the_clean_face's_outermost_heavy_atom_ang": 4.2, "binding_energy_eV": {"r²SCAN": 290.49, "HSE06": 290.51, "PBEsol": 290.46}, "shifts": [{"from": "free Hf(NMe2)4's C bonded to 3 H and N (the mean of 8 such atoms, at 290.92 eV in r²SCAN, which lie from 290.85 to 290.98)", "eV": {"r²SCAN": -0.43, "HSE06": -0.43, "PBEsol": -0.43}, "initial-state_part_in_r²SCAN_eV": 0.09, "final-state_part_in_r²SCAN_eV": -0.52}], "in_r²SCAN": {"bader_charge_without_and_with_the_hole_e": [0.35, -0.74], "species'_gain_of_bader_electrons_with_the_hole": 0.08, "range_of_the_like_atoms'_initial-state_shifts_from_this_one_eV": [-0.11, 0.13], "correction_for_the_hole's_images_already_included_eV": 2.43}}, {"line": "O 1s", "atom": "O6", "which_is": "O in C6H21HfN3O3Zr, bonded to H and Zr", "atoms_like_it_with_itself": 1, "bond_lengths_ang": {"H": [0.96], "Zr": [1.95]}, "height_over_the_clean_face's_outermost_heavy_atom_ang": 2.0, "binding_energy_eV": {"r²SCAN": 537.31, "HSE06": 537.32, "PBEsol": 537.3}, "shifts": [{"from": "the substrate's own line", "eV": {"r²SCAN": -0.66, "HSE06": -0.64, "PBEsol": -0.64}, "initial-state_part_in_r²SCAN_eV": -0.5, "final-state_part_in_r²SCAN_eV": -0.16}, {"from": "free H2O's O bonded to 2 H", "eV": {"r²SCAN": -2.59, "HSE06": -2.58, "PBEsol": -2.6}, "initial-state_part_in_r²SCAN_eV": 0.09, "final-state_part_in_r²SCAN_eV": -2.68}], "in_r²SCAN": {"bader_charge_without_and_with_the_hole_e": [-1.3, -0.76], "species'_gain_of_bader_electrons_with_the_hole": 0.17, "correction_for_the_hole's_images_already_included_eV": 2.26}}, {"line": "O 1s", "atom": "O7", "which_is": "surface O bonded to H and Si, and to Hf of the species", "atoms_like_it_with_itself": 1, "bond_lengths_ang": {"H": [0.97], "Si": [1.65], "species Hf": [2.51]}, "height_over_the_clean_face's_outermost_heavy_atom_ang": 0.1, "binding_energy_eV": {"r²SCAN": 538.79, "HSE06": 538.8, "PBEsol": 538.67}, "shifts": [{"from": "the substrate's own line", "eV": {"r²SCAN": 0.82, "HSE06": 0.85, "PBEsol": 0.72}, "initial-state_part_in_r²SCAN_eV": 0.74, "final-state_part_in_r²SCAN_eV": 0.08}], "in_r²SCAN": {"bader_charge_without_and_with_the_hole_e": [-1.49, -0.93], "correction_for_the_hole's_images_already_included_eV": 2.16}}, {"line": "O 1s", "atom": "O8", "which_is": "surface O bonded to Si, and to Zr of the species", "atoms_like_it_with_itself": 2, "bond_lengths_ang": {"Si": [1.59], "species Zr": [2.01]}, "height_over_the_clean_face's_outermost_heavy_atom_ang": -0.1, "binding_energy_eV": {"r²SCAN": 536.45, "HSE06": 536.46, "PBEsol": 536.5}, "shifts": [{"from": "the substrate's own line", "eV": {"r²SCAN": -1.52, "HSE06": -1.49, "PBEsol": -1.44}, "initial-state_part_in_r²SCAN_eV": -0.93, "final-state_part_in_r²SCAN_eV": -0.59}], "in_r²SCAN": {"bader_charge_without_and_with_the_hole_e": [-1.49, -0.85], "range_of_the_like_atoms'_initial-state_shifts_from_this_one_eV": [0.0, 0.33], "correction_for_the_hole's_images_already_included_eV": 2.13}}], "agreement_of_the_functionals": {"shifts_whose_sign_they_agree_on": 10, "shifts_whose_sign_they_disagree_on": 0, "their_mean_span": "0.06 eV, or 5% of the shifts' mean size"}, "clean_face's_top_atoms'_binding_energies_in_r²SCAN_eV": ["O bonded to H and Si, 0.3 Å deep: 538.52", "O bonded to 2 Si, 1.3 Å deep: 538.13", "O bonded to 2 Si, 1.9 Å deep: 538.04", "O bonded to 2 Si, 2.9 Å deep: 537.98"], "structure": {"about": "In Å, with z along the outward normal. The atoms with lines are numbered, and the rest of the species and the slab's nearest atoms follow.", "cell_ang": [[12.857, 0.0, 0.0], [-2.052, 12.692, 0.0], [0.0, 0.0, 25.0]], "atoms": ["Hf1 0.00 0.00 0.00", "Zr2 -3.23 0.45 -1.50", "O3 -1.35 1.34 -1.15", "N4 -0.46 0.68 1.87", "C5 0.76 -2.43 1.72", "O6 -4.86 0.53 -0.42", "O7 0.13 -0.86 -2.36", "O8 -3.60 2.15 -2.52", "H -1.15 2.19 -1.54", "O -2.04 -0.84 -0.29", "H -2.21 -1.78 -0.19", "H -5.21 0.38 0.45", "C -1.59 0.23 2.66", "C 0.27 1.71 2.59", "H -2.27 1.06 2.90", "H -2.16 -0.54 2.14", "H -1.26 -0.18 3.63", "H 1.13 2.04 2.01", "H 0.63 1.33 3.56", "H -0.37 2.58 2.80", "C 1.85 -2.58 -0.36", "N 0.92 -1.80 0.42", "H 2.00 -2.16 -1.36", "H 1.52 -3.62 -0.46", "H 2.84 -2.63 0.12", "H 0.06 -1.87 2.35", "H 0.39 -3.46 1.62", "H 1.71 -2.49 2.27", "C 1.42 2.66 -0.70", "N 1.56 1.25 -0.45", "C 2.93 0.83 -0.69", "H 0.45 3.04 -0.37", "H 2.18 3.25 -0.16", "H 1.54 2.91 -1.77", "H 3.06 -0.23 -0.47", "H 3.23 1.01 -1.73", "H 3.63 1.39 -0.05", "H 0.00 -1.82 -2.38", "Si -3.43 2.99 -3.86", "Si 0.26 -0.14 -3.84", "O -3.51 -0.96 -2.86", "H 1.17 -4.15 -2.39", "H 6.32 1.61 -2.07", "O -3.21 1.95 -5.09", "O 0.47 -1.29 -4.95", "O 1.48 0.91 -3.79", "O -1.12 0.64 -4.17", "O -4.76 3.86 -4.19", "O -2.17 4.02 -3.76", "O 0.29 -4.14 -2.80", "O 2.12 5.36 -2.81", "O 3.68 -4.11 -2.45", "O 2.70 3.23 -4.32", "O 4.02 1.02 -4.49", "H 3.02 5.30 -2.46", "O 5.76 2.06 -2.71", "O 2.66 -2.49 -4.20", "Si 1.89 4.62 -4.25", "Si 2.57 1.67 -4.73", "O 0.33 4.27 -4.47", "H 3.93 -5.04 -2.39"]}, "run_times": ["the ground state of a slab in VASP, in PBEsol and then r²SCAN and then HSE06, with its answer to a field (145 atoms): 1,173 s on 16 vCPUs (AMD EPYC).", "a core hole of a slab in VASP, in PBEsol and then r²SCAN and then HSE06, 8 runs (145 atoms): 633 to 1,191 s each on 16 vCPUs (AMD EPYC)."]}